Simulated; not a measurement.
{"formula": "ZrTa3C4", "space_group": "Pm-3m", "property": "relaxed structure and formation energy", "method": {"name": "r²SCAN", "program": "dft", "known_error": "On alloys and other crystals with few anions or none in our tests, it missed measured formation enthalpies by 0.05 eV per atom and volumes by 1.5% on average. Its competing phases and elements may have used any of our builds. Put on one zero, their energies agreed within 0.13 meV per atom in nine of ten, but about one magnetic run in fifty ended in another state."}, "notes": ["A learned potential took the relaxation's first steps, and DFT finished it. No distortion of lower symmetry was looked for, except any that an order of spins or orbitals brings, so the crystal may be unstable against one.", "The values with spin–orbit coupling rest on a further run, with no atom moved. All the others leave it out.", "The hull is built from a list of measured and predicted phases of these elements, in the same method. Most of those were relaxed by a learned potential and then loosely by DFT, which in a few left the potential's cell as it was.", "In our tests the cohesive energies of 22 transition metals missed by 0.4 eV per atom on average, and a compound carries its elements' errors in proportion.", "The states at the Fermi level are averaged over about 0.1 eV.", "A label such as C1 counts that element's sites, in the structure's order.", "The formation energy is relative to ω-Zr (lower in r²SCAN than its usual form), bcc Ta and graphite.", "Our list of phases has no other structure of this formula, so none was compared."], "structure": {"cell": {"a": 4.517}, "sites": [["Zr", "1a", 0, 0, 0], ["Ta", "3c", 0, 0.5, 0.5], ["C", "1b", 0.5, 0.5, 0.5], ["C", "3d", 0.5, 0, 0]], "relaxed_in": "r²SCAN", "before_relaxation": {"source": "a calculated one from the Alexandria database", "space_group": "Pm-3m", "cell": {"a": 4.534}, "sites": [["Zr", "1a", 0, 0, 0], ["Ta", "3c", 0, 0.5, 0.5], ["C", "1b", 0.5, 0.5, 0.5], ["C", "3d", 0.5, 0, 0]]}}, "values": {"formation_energy_eV_per_atom": -0.768, "energy_above_hull_meV_per_atom": 25, "cohesive_energy_eV_per_atom": 8.27, "band_gap_eV": 0.0, "states_at_fermi_level_per_eV_per_atom": 0.28, "unenhanced_sommerfeld_coefficient_mJ_per_K2_per_mol_of_atoms": 0.66, "density_g_per_cm3": 12.29, "volume_Å3_per_atom": 11.52, "magnetic_order": "none", "formation_energy_with_spin_orbit_eV_per_atom": -0.761, "band_gap_with_spin_orbit_eV": 0.0, "states_at_fermi_level_with_spin_orbit_per_eV_per_atom": 0.28, "dimensions_of_bonding": 3, "is_polar": false, "nearest_neighbours_Å": {"Ta–C": 2.26, "Zr–C": 2.26}, "neighbours": {"Zr": "6 C at 2.26 Å and 12 Ta at 3.19 Å [ZrC₆ octahedron]", "Ta": "6 C at 2.26 Å, 4 Zr at 3.19 Å and 8 Ta at 3.19 Å [TaC₆ octahedron]", "C1": "6 Ta at 2.26 Å", "C2": "2 Zr at 2.26 Å and 4 Ta at 2.26 Å"}, "lowest_mixture_of_other_formulas": [{"formula": "TaC", "space_group": "Fm-3m", "share_of_atoms": 0.5, "formation_energy_eV_per_atom": -0.688, "structure_is_from": "the Materials Project"}, {"formula": "ZrTaC2", "space_group": "R-3m", "share_of_atoms": 0.5, "formation_energy_eV_per_atom": -0.897, "structure_is_from": "the Materials Project"}], "energy_above_that_mixture_meV_per_atom": 25}, "notes_on_the_results": {"notes": ["Through its 6 C, Zr shares edges with 12 Ta, and corners with 6 Zr (Zr–C–Zr 180°). Through its 6 C, Ta shares edges with 4 Zr and 8 Ta, and corners with 6 Ta (Ta–C–Ta 180°).", "The relaxed crystal is itself among the listed phases, one from Alexandria.", "No lower state came from starting with parallel spins."]}, "run_times": {"relaxation_and_ground_state": ["The learned potential PET-MAD, first guess at the structure, which DFT may not use (8 atoms): 9 s on 4 vCPUs (Intel Xeon).", "r²SCAN single point, 5 runs (8 atoms): from 6 s (5×5×5 k-mesh, spin-polarised) to 9 s (500 k-points, spin-polarised, light settings) on 4 vCPUs (AMD EPYC), summing to 38 s.", "r²SCAN relaxation (8 atoms, 500 k-points, 4 steps): 8 s on 4 vCPUs (AMD EPYC).", "r²SCAN single point with band energies (8 atoms, 500 k-points, bands at 118 k-points): 9 s on 4 vCPUs (AMD EPYC).", "r²SCAN single point with density of states (8 atoms, 256 k-points, 2,048-point k-mesh for the density of states): 7 s on 4 vCPUs (AMD EPYC).", "r²SCAN+SOC single point with density of states (8 atoms, 256 k-points, 2,048-point k-mesh for the density of states): 8 s on 16 vCPUs (AMD EPYC).", "Together these used 6.9 vCPU-minutes."]}}